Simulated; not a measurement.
{"formula": "YU2O6", "space_group": "Imm2", "property": "band gap", "method": {"name": "HSE06, without phonons or spin–orbit coupling", "program": "dft", "known_error": "We have no test on such magnets, and in our tests on four magnetic dioxides of actinides HSE06 missed the measured gap by 0.3 eV on average."}, "notes": ["Whether the gap is direct is judged in the zone of the magnetic cell, which is twice as large as the crystal's primitive cell and folds its bands.", "HSE06 with spin–orbit coupling isn't set up here for magnets.", "Spin–orbit coupling, which is left out, splits a partly filled f shell, and may change this gap markedly.", "The remaining notes are on the crystal's structure and ground state.", "The ground state's moments on uranium are the spins alone, without the orbital moments that spin–orbit coupling brings. The real moments on uranium, and their order, may be quite different, or they may vanish.", "r²SCAN+U can choose the wrong magnetic order, or give one to a crystal that really has none.", "With a U, an order of the f orbitals can distort a crystal far more than it really does."], "caution": "Some of these results are doubtful; see the notes after them.", "values": {"band_gap_eV": 1.73, "gap_type": "indirect", "least_direct_gap_eV": 1.87, "band_gap_with_spin_orbit_eV": null, "sizes_of_the_largest_moments_within_atomic_spheres_μB": {"U": 1.68}}, "structure": {"cell": {"a": 3.945, "b": 5.382, "c": 11.105}, "sites": [["Y", "2a", 0, 0, 0], ["U", "2a", 0, 0, 0.3311], ["U", "2a", 0, 0, 0.6651], ["O", "4d", 0, 0.244, 0.5033], ["O", "4d", 0, 0.245, 0.8251], ["O", "4d", 0, 0.2593, 0.1673]], "relaxed_in": "r²SCAN+U (U = 1 eV on uranium)", "starting_structure": "a calculated one from the Materials Project"}, "ground_state": {"method": "r²SCAN+U", "program": "dft", "energy_above_hull_meV_per_atom": 15, "band_gap_eV": 0.66, "band_gap_with_spin_orbit_eV": 0.51, "magnetic_order": "antiferromagnetic"}, "notes_on_the_results": {"notes": ["HSE06's state is the lower of two that were found with the d or f orbitals filled differently, by 9 meV per atom.", "The remaining notes are on the crystal's structure and ground state.", "The crystal's relaxation began in space group Immm with 9 atoms in the primitive cell, and didn't keep that symmetry.", "Against the structure on which the magnetic orders were first compared, the lowest one's relaxation strains the crystal by up to 3.3% and shifts atoms by up to 0.07 Å."]}, "run_times": {"this_property": ["HSE06 single point with band energies, 2 runs (18 atoms, 30 k-points, bands at 8 k-points, spin-polarised): 22 to 35 min each on 16 vCPUs (Intel Xeon).", "PBEsol+U single point, 2 runs (18 atoms, 15 k-points, spin-polarised): 13 to 70 s each on 4 vCPUs (Intel Xeon).", "PBEsol+U search for the lowest filling of the orbitals (18 atoms, 15 k-points, spin-polarised, light settings): 89 s on 4 vCPUs (Intel Xeon).", "Together these used 16 vCPU-hours."]}}